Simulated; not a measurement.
{"formula": "CuIn3Sn", "space_group": "C2/m", "property": "electric field gradients and quadrupole couplings", "method": {"name": "r²SCAN", "program": "dft", "known_error": "In our tests on 74 crystals, 83 quadrupole couplings of various elements lay typically 10% from the measured ones, and within 25% four times in five, though small ones can be far off."}, "notes": ["The gradients are for atoms at rest. Vzz is the tensor's principal value of largest size. A coupling is the size of eQVzz/h, for the isotope's tabulated quadrupole moment Q (Stone, IAEA, INDC(NDS)-0833, 2021). A site's number counts its element's sites in the structure's order.", "Spin–orbit coupling is left out, which can move the gradients at and beside In and Sn. In our tests it moved some heavy elements' by next to nothing, and Bi's in Bi₂Se₃ by over half.", "The remaining notes are on the crystal's structure and ground state.", "r²SCAN puts grey tin, the reference for Sn, about 0.1 eV per atom too far below white tin, the metal (against the real difference in Mehl et al., arXiv:2010.07168). So a metal's formation energy can be about 0.1 eV too high for each Sn atom, as our fit to measured intermetallics also finds, with a wide scatter. That changes its energy above the hull only where elemental Sn is a competing phase."], "caution": "Some of these results are doubtful; see the notes after them.", "structure": {"cell": {"a": 21.068, "b": 3.404, "c": 6.535, "beta": 91.16}, "sites": [["Cu", "4i", 0.0543, 0, 0.4235], ["In", "4i", 0.1204, 0, 0.0721], ["In", "4i", 0.2381, 0, 0.7953], ["In", "4i", 0.347, 0, 0.5071], ["Sn", "4i", 0.4696, 0, 0.2408]], "relaxed_in": "r²SCAN", "starting_structure": "a calculated one from the Alexandria database"}, "values": {"sites": {"Cu": {"Vzz_1e21_V_per_m2": -2.4, "asymmetry": 0.57, "Vzz_axis": "towards a neighbouring Cu", "isotope": "63Cu", "quadrupole_coupling_size_MHz": 12.7, "highest_NQR_line_MHz": 6.71}, "In1": {"Vzz_1e21_V_per_m2": -10.6, "asymmetry": 0.22, "isotope": "115In", "quadrupole_coupling_size_MHz": 198, "highest_NQR_line_MHz": 32.9}, "In2": {"Vzz_1e21_V_per_m2": -6.57, "asymmetry": 0.61, "isotope": "115In", "quadrupole_coupling_size_MHz": 123, "highest_NQR_line_MHz": 19.8}, "In3": {"Vzz_1e21_V_per_m2": -8.63, "asymmetry": 0.21, "isotope": "115In", "quadrupole_coupling_size_MHz": 161, "highest_NQR_line_MHz": 26.8}, "Sn": {"Vzz_1e21_V_per_m2": -5.25, "asymmetry": 0.04}}}, "ground_state": {"method": "r²SCAN", "program": "dft", "energy_above_hull_meV_per_atom": 92, "magnetic_order": "none"}, "notes_on_the_results": {"notes": ["By Löwdin's projections, Cu's d orbitals hold 9.74 electrons, and dxy + dx²−y² − (dxz + dyz)/2 − dz² is +0.01, with z along the axis of Vzz. These counts move charge from anions to cations, so they compare only between sites with like neighbours, and to about 0.03 electron. A positive imbalance makes Vzz more positive, but uneven p orbitals, which aren't counted, often outweigh it.", "At In1, In2, In3 and Sn, a coarser mesh of k-points may change the gradient by up to a quarter, or by 0.04 × 10²¹ V/m² where it is small.", "The remaining notes are on the crystal's structure and ground state.", "The crystal's relaxation moved far from the starting structure."]}, "run_times": {"this_property": ["r²SCAN single point with electric field gradients, 2 runs (10 atoms): 20 s (800 k-points) and 21 s (1,750 k-points) on 16 vCPUs (AMD EPYC).", "r²SCAN single point (10 atoms, 392 k-points): 19 s on 16 vCPUs (AMD EPYC).", "Together these used 16 vCPU-minutes."]}}